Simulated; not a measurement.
{"formula": "Ba2YTaO6", "space_group": "Fm-3m", "property": "infrared spectrum", "method": {"name": "r²SCAN, from the harmonic vibrations at Γ and the Born charges", "program": "dft", "known_error": "In our tests of r²SCAN on 200 measured infrared and Raman lines of 41 crystals, half of the frequencies were within 1.6% and nine in ten within 7%, soft ones worst, but no intensity was compared with a measurement."}, "notes": ["By symmetry, the optical modes are A1g + Eg + 2T2g, seen in Raman spectra alone; 4T1u, seen in infrared spectra alone; and T1g + T2u, seen in neither.", "The lines are at their harmonic, transverse frequencies, and a negative one is imaginary. Stability away from Γ wasn't calculated. Intensities are areas, averaged over directions and for a mole of the formula as it's written. A relative one has the largest as 100, and is null where symmetry forbids the line. Only the main shares of the kinetic energy are given. A line with no motion named may still stretch bonds.", "The values leave out spin–orbit coupling.", "The remaining notes are on the crystal's structure and ground state.", "In a wide-gap oxide of Ti, V, Nb, Ta, Mo or W, the gap in r²SCAN is typically 0 to 15% below the measured edge of absorption, by our tests."], "caution": "Some of these results are doubtful; see the notes after them.", "values": {"infrared_active_lines": 4, "strongest_line_cm-1": null, "as_calculated_for_the_unstable_structure": {"strongest_line_cm-1": 205, "its_intensity_km_per_mol": 5042, "total_intensity_km_per_mol": 11757, "highest_polar_longitudinal_frequency_cm-1": 699, "lines": [{"frequency_cm-1": -74, "symmetry": "T1g", "relative_intensity": null, "raman_active": false, "kinetic_energy": "O 100%", "motion": "turns TaO₆ groups"}, {"frequency_cm-1": 91, "symmetry": "T1u", "relative_intensity": 35, "raman_active": false, "kinetic_energy": "Ba 53%, O 28%, Ta 16%"}, {"frequency_cm-1": 94, "symmetry": "T2g", "relative_intensity": null, "raman_active": true, "kinetic_energy": "Ba 99%"}, {"frequency_cm-1": 188, "symmetry": "T2u", "relative_intensity": null, "raman_active": false, "kinetic_energy": "O 100%", "motion": "bends TaO₆ groups"}, {"frequency_cm-1": 205, "symmetry": "T1u", "relative_intensity": 100, "raman_active": false, "kinetic_energy": "O 49%, Y 40%"}, {"frequency_cm-1": 262, "symmetry": "T1u", "relative_intensity": 11, "raman_active": false, "kinetic_energy": "Ta 47%, Y 43%"}, {"frequency_cm-1": 379, "symmetry": "T2g", "relative_intensity": null, "raman_active": true, "kinetic_energy": "O 99%", "motion": "bends TaO₆ groups"}, {"frequency_cm-1": 537, "symmetry": "T1u", "relative_intensity": 88, "raman_active": false, "kinetic_energy": "O 98%", "motion": "stretches Ta–O antisymmetrically"}, {"frequency_cm-1": 579, "symmetry": "Eg", "relative_intensity": null, "raman_active": true, "kinetic_energy": "O 100%", "motion": "stretches Ta–O antisymmetrically"}, {"frequency_cm-1": 826, "symmetry": "A1g", "relative_intensity": null, "raman_active": true, "kinetic_energy": "O 100%", "motion": "stretches Ta–O symmetrically"}]}}, "structure": {"cell": {"a": 8.458}, "sites": [["Ba", "8c", 0.25, 0.25, 0.25], ["Y", "4a", 0, 0, 0], ["Ta", "4b", 0.5, 0.5, 0.5], ["O", "24e", 0.2643, 0, 0]], "relaxed_in": "r²SCAN", "starting_structure": "a calculated one from the Materials Project"}, "ground_state": {"method": "r²SCAN", "program": "dft", "energy_above_hull_meV_per_atom": 0, "magnetic_order": "none"}, "notes_on_the_results": {"notes": ["The second strongest line, at 537 cm⁻¹, is 88% as strong as the strongest, so a small error could make them change places. No line or strength counts as a value, since the structure is unstable.", "The Born charges, as means over directions and each element's atoms, are 2.72 for Ba, 4.63 for Y, 6.62 for Ta and −2.78 for O. A flat surface's strongest phonon polariton, at which the permittivity is −1, lies at 664 cm⁻¹.", "An imaginary frequency means that in r²SCAN the crystal would distort along that vibration. Moving the atoms along the vibration at 74i cm⁻¹ would lower the space group to I4/m, R-3 or C2/m, or further, depending on how its components are combined."]}, "run_times": {"this_property": ["r²SCAN DFPT Γ-point phonons, permittivity and Born charges with their ground state (10 atoms, 4×4×4 k-mesh, 4×4×4 k-mesh for the density and further k-points of its own for the field's response): 40 s on 4 vCPUs (Intel Xeon)."]}}